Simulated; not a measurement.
{"formula": "Ba2BiInTe5", "space_group": "Cmc2_1", "property": "refractive index and optical absorption", "method": {"name": "r²SCAN+rVV10 by independent particles, moved to HSE06's gap, without excitons, local fields, phonons or spin–orbit coupling", "program": "dft", "known_error": "In our tests on 54 crystals with direct gaps over 1.2 eV, it missed the refractive index measured below the gap by 3% on average, while Abbe numbers were about a quarter too high, and absorption near the edge was often only half the measured."}, "notes": ["If p, d or f levels of Bi and Te form a band edge, spin–orbit coupling mixes them, which can brighten a weak or forbidden transition, though not one that parity forbids.", "The onsets share the error of HSE06's gap. In our tests on 56 compounds of Tl, Pb or Bi, HSE06 without spin–orbit coupling missed the measured gap by 0.5 eV on average, and was usually too wide.", "The remaining notes are on the crystal's structure and ground state.", "The ground state's two gaps alone don't show whether spin–orbit coupling has inverted the bands.", "Without spin–orbit coupling, the gap in r²SCAN+rVV10 of a compound of Pb, Bi or Po can be far wider than the real one, as it is in PbTe and Bi₂Te₃.", "With spin–orbit coupling a gap in r²SCAN+rVV10 is usually too narrow, unless the bands are inverted, so it needn't be nearer the real one than the gap without."], "caution": "Some of these results are doubtful; see the notes after them.", "structure": {"cell": {"a": 4.601, "b": 20.481, "c": 14.047}, "sites": [["Ba", "4a", 0, 0.1135, 0], ["Ba", "4a", 0, 0.1278, 0.3732], ["Bi", "4a", 0, 0.2149, 0.6637], ["In", "4a", 0, 0.4377, 0.2452], ["Te", "4a", 0, 0.0473, 0.6294], ["Te", "4a", 0, 0.2837, 0.0166], ["Te", "4a", 0, 0.3086, 0.323], ["Te", "4a", 0, 0.3583, 0.6846], ["Te", "4a", 0, 0.4962, 0.916]], "relaxed_in": "r²SCAN+rVV10", "starting_structure": "a calculated one from the Alexandria database"}, "values": {"refractive_index_at_long_wavelengths": 3.1, "electronic_permittivity": 9.58, "refractive_index_at_589_nm": 3.81, "refractive_index_at_589_nm_by_polarisation": {"along a": 4.17, "along b": 3.48, "along c": 3.74}, "birefringence_at_long_wavelengths": 0.248, "birefringence_at_589_nm": 0.683, "abbe_number": null, "onset_of_direct_absorption_at_1_per_μm_eV": 1.59, "onset_above_band_gap_eV": 0.21, "onset_of_direct_absorption_at_10_per_μm_eV": 2.39, "direct_absorption_at_589_nm_per_μm": 6.5, "efficiency_of_an_ideal_solar_cell_0.5_μm_thick_by_direct_absorption_percent": 25.8}, "ground_state": {"method": "r²SCAN+rVV10", "program": "dft", "energy_above_hull_meV_per_atom": 0, "magnetic_order": "none"}, "notes_on_the_results": {"notes": ["Every transition is moved up by 0.32 eV, which makes the least direct gap 1.48 eV, as in HSE06. The band gap in HSE06 is 1.38 eV, and without phonons nothing is absorbed between the two.", "The transition across r²SCAN+rVV10's least direct gap, at Γ, is weak: its Kane energy 2|p|²/m is 0.95 eV, as a mean over polarisations (0.00 along a, 2.9 along b and 0.00 along c). The first transition at that point whose mean Kane energy is 1 eV or more lies 0.09 eV higher.", "The polarisations' onsets lie close together: their spread, from where one reaches 1 per μm to where all do, is 0.08 eV.", "Up to 8 eV, the mean ε₂, smoothed, has peaks of 18 at 3.5 eV and 9.1 at 5.2 eV.", "Light of 589 nm lies above the direct gap, so the index there is the real part of a complex one, which we haven't tested and which can change fast with the wavelength. The mean index rises by 0.6399 from 656 to 486 nm, for an Abbe number of 4.4, which doesn't count, since the crystal absorbs at or near those wavelengths.", "Sunlight (AM1.5G) offers 33.5 mA/cm² above the band gap of 1.38 eV, of which a film 500 nm thick on a mirror, with no reflection at its front, absorbs 25.9 by direct transitions. With only the radiative loss of a perfect absorber with that gap, a film's efficiency would be 25.8%.", "Spin–orbit coupling, which is left out, narrows the least direct gap by 0.32 eV, and may move the onsets by as much. The absorption at 589 nm could then be much stronger. A solar cell's efficiency could be far from this one."]}, "run_times": {"this_property": ["HSE06 single point with band energies (18 atoms, 24 k-points, bands at 5 k-points): 79 s on 32 vCPUs (AMD EPYC).", "r²SCAN+rVV10 single point with independent-particle optics (18 atoms, 24 k-points, 132 empty bands): 5.6 min on 16 vCPUs (AMD EPYC).", "r²SCAN+rVV10 single point with independent-particle optics (18 atoms, 24 k-points, 1 k-point for the optics, 51 empty bands): 1.9 min on 4 vCPUs (AMD EPYC).", "Together these used 2.3 vCPU-hours."]}}